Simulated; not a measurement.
{"formula": "Ti2FeNiIr2Al2", "space_group": "P-4m2", "property": "plasma frequency and Fermi velocity", "method": {"name": "r²SCAN", "program": "The DFT code and BoltzTraP2 26.3.1", "known_error": "In our tests on 28 metals, its plasma frequencies missed the measured ones by 13% in the median and were mostly too high, most of all in the magnets Fe and FeSn, at 1.7 and 2.6 times the measured."}, "notes": ["BoltzTraP2 interpolated the bands from 100 irreducible k-points. The sums over the Fermi surface are at 300 K, without spin–orbit coupling. The plasma frequency is Drude's, unscreened. All electrons are taken to have one mean free path λ, which isn't calculated. Correlations that make electrons heavier are left out.", "These are the figures of the magnetic order that is given, and can change much with that order.", "The remaining notes are on the crystal's structure and ground state.", "r²SCAN can give a metal moments that are too large, or that the real one lacks, and can choose the wrong order."], "structure": {"cell": {"a": 4.251, "c": 5.94}, "sites": [["Ti", "2g", 0, 0.5, 0.2454], ["Fe", "1a", 0, 0, 0], ["Ni", "1c", 0.5, 0.5, 0.5], ["Ir", "1b", 0.5, 0.5, 0], ["Ir", "1d", 0, 0, 0.5], ["Al", "2g", 0, 0.5, 0.7497]], "relaxed_in": "r²SCAN", "starting_structure": "a calculated one from the Open Quantum Materials Database"}, "values": {"plasma_frequency_eV": 3.64, "rms_fermi_velocity_1e5_m_per_s": 4.12, "resistivity_times_mean_free_path_1e-16_ohm_m2": 15.5, "lowest_plasma_frequency_eV": 2.98, "highest_plasma_frequency_eV": 3.94, "resistivity_times_mean_free_path_along_best_axis_1e-16_ohm_m2": 13.3, "resistivity_times_mean_free_path_along_worst_axis_1e-16_ohm_m2": 23.1}, "ground_state": {"method": "r²SCAN", "program": "dft", "energy_above_hull_meV_per_atom": 0, "magnetic_order": "antiferromagnetic"}, "notes_on_the_results": {"notes": ["The plasma frequency is 3.94 eV in the ab plane and 2.98 along c, with a root mean square of 3.64. On their own k-mesh, these sums have 0.40 states per eV and atom at the Fermi level.", "The resistivity times λ is 13.3 × 10⁻¹⁶ Ω m² in the ab plane and 23.1 along c, with a harmonic mean of 15.5."]}, "run_times": {"this_property": ["r²SCAN single point with band energies, 3 runs (16 atoms, 432 k-points, spin-polarised): from 36 s (bands at 46 k-points) to 95 s (bands at 320 k-points) on 16 vCPUs (AMD EPYC), summing to 3.0 min.", "BoltzTraP2, band interpolation and Boltzmann transport, 2 runs (16 atoms, 14 bands): 5 s (46 irreducible k-points) and 5 s (100 irreducible k-points) on 4 vCPUs (AMD EPYC).", "Together these used 49 vCPU-minutes."]}}